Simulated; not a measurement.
{"formula": "Ba3In2GeSi", "space_group": "Imm2", "property": "Bader charges", "method": {"name": "r²SCAN, with Bader's analysis of the density", "program": "our DFT code", "known_error": "In our tests on over 100 crystals, our DFT code's and VASP's mean charges of an element differed by 0.01 e in the median, and by about 0.3 e at most, in perchlorates, where our DFT code's match a calculation with all the electrons."}, "notes": ["A Bader charge is not an oxidation state: in a salt it's usually smaller, and in an alloy it also counts how the atoms share the space.", "Our own script averages the atoms' charges, and gives any maximum of the density on a bond between two like atoms of a non-metal or metalloid to those atoms.", "Electrons between the atoms, as in an electride, count as an atom's unless the density has a maximum there."], "values": {"mean_charges_e": {"Ba": 1.2, "In": -0.44, "Ge": -1.36, "Si": -1.35}, "mean_basin_volumes_Å3": {"Ba": 31.9, "In": 32.3, "Ge": 40.3, "Si": 40.0}}, "structure": {"cell": {"a": 4.492, "b": 5.172, "c": 20.706}, "sites": [["Ba", "2a", 0, 0, 0], ["Ba", "2a", 0, 0, 0.3715], ["Ba", "2b", 0, 0.5, 0.685], ["In", "2b", 0, 0.5, 0.1172], ["In", "2b", 0, 0.5, 0.2528], ["Ge", "2a", 0, 0, 0.8282], ["Si", "2a", 0, 0, 0.545]], "relaxed_in": "r²SCAN", "starting_structure": "a calculated one from the Open Quantum Materials Database"}, "ground_state": {"method": "r²SCAN", "program": "our DFT code", "energy_above_hull_meV_per_atom": 47, "magnetic_order": "none"}, "run_times": {"this_property": ["Our DFT code, r²SCAN single point with Bader charges (7 atoms, 400 k-points): 49 s on 4 vCPUs (AMD EPYC)."]}}